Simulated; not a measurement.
{"formula": "KTaO3", "space_group": "Pm-3m", "property": "sound speeds, the Debye temperature, and rough estimates of the thermal conductivity", "method": {"name": "Christoffel's equation for sound, starting from the crystal as relaxed in PBE+D3", "program": "dft", "run_in": "PBE+D3", "by_quantity": ["Debye temperature, longitudinal speed of sound, transverse speed of sound: PBE+D3, from the elastic constants"], "in_general": "The elastic constants, from strained cells in the ground state's own method, give the speeds and the Debye temperature. Cahill's model gives the conductivity of a glass, and Slack's formula a rough one for the crystal, with no scattering calculated and the anharmonicity guessed from Poisson's ratio. In our test on 51 measured crystals, with r²SCAN's elastic constants, Slack's was typically off by a factor of 2.6, either way. The ground state's own program gives the stresses. Our own scripts fit the elastic constants to them, and apply the published formulas."}, "values": {"longitudinal_sound_speed_of_a_polycrystal_in_km/s": 7.24, "shear_sound_speed_of_a_polycrystal_in_km/s": 4.27, "Debye_mean_of_the_sound_speeds_in_km/s": 4.69, "highest_sound_speed_in_any_direction_in_km/s": 7.93, "lowest_sound_speed_in_any_direction_in_km/s": 3.78, "acoustic_impedance_of_a_polycrystal_in_MRayl": 50.2, "Debye_temperature_from_the_elastic_constants_in_K": 597, "least_lattice_thermal_conductivity_at_300_K_by_Cahill's_model_in_W/(m_K)": 1.28, "lattice_thermal_conductivity_at_300_K_by_Slack's_formula_in_W/(m_K)": 48.5}, "structure": {"cell": {"a": 4.004}, "sites": [["K", "1a", 0, 0, 0], ["Ta", "1b", 0.5, 0.5, 0.5], ["O", "3c", 0, 0.5, 0.5]], "relaxed_in": "PBE+D3", "starting_structure": "a measured one from the Crystallography Open Database"}, "notes_on_the_results": {"notes": ["Sound, from the elastic constants by the DFT code's PBE+D3: in a polycrystal 7.24 km/s lengthwise and 4.27 in shear, from a bulk modulus of 195 GPa, a shear modulus of 127 GPa and a density of 6.93 g/cm³. Its acoustic impedance is 50.2 MRayl.", "The three waves' speeds in km/s are 7.93, 3.78 and 3.78 along a. Over all directions they range from 3.78 to 7.93.", "Debye temperature: 597 K, from a mean speed of 4.69 km/s, which is over the single crystal's directions and weights the slowest waves most.", "Cahill's model gives 1.28 W/(m K) at 300 K for the conductivity that its lattice would have as a glass, which is roughly the least that it could have.", "Slack's formula gives 48 W/(m K) at 300 K, for 5 atoms in the primitive cell and a Grüneisen parameter of 1.42, which is only guessed from Poisson's ratio, 0.23. No scattering of phonons was calculated."]}, "run_times": {"this_calculation": ["PBE+D3 relaxation in a fixed cell for the elastic constants, 2 runs (5 atoms, 7×7×7 k-mesh, 1 step): 2 to 6 s each on 4 vCPUs (Intel Xeon)."]}}